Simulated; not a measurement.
{"formula": "Mo0.75Sn0.25Ni3", "space_group": "Pmmn", "property": "random alloy", "of": {"alloy": "Mo1-xSnxNi3", "x": 0.25}, "method": {"name": "r²SCAN on a special quasirandom cell of 64 atoms, at 0 K and without the entropy of mixing", "program": "The DFT code, and icet 4.0 for the arrangement", "known_error": "We have no test on such alloys, and in our tests on eight alloys of two metals, the mixing energy missed the measured or fitted one by 17 meV per atom on average, and by 48 in Cu–Au."}, "notes": ["Neither end member was found to have moments, and the cell was calculated without spin.", "The cell holds only 4 Sn atoms, so it is a rough stand-in for a random alloy.", "The distances are means over each shared site's 12 nearest atoms.", "r²SCAN puts grey tin, the reference for Sn, about 0.1 eV per atom too far below white tin, the metal (against the real difference in Mehl et al., arXiv:2010.07168). So a metal's formation energy can be about 0.1 eV too high for each Sn atom, as our fit to measured intermetallics also finds, with a wide scatter. That changes its energy above the hull only where elemental Sn is a competing phase."], "values": {"mixing_energy_meV_per_atom": 13.7, "interaction_parameter_eV_per_shared_site": 0.293, "formation_energy_eV_per_atom": -0.057, "density_g_per_cm3": 9.78, "volume_Å3_per_atom": 11.79, "volume_above_vegards_law_percent": 0.0, "mean_nearest_neighbour_distances_Å": {"Mo–Ni": 2.54, "Sn–Ni": 2.61}}, "structure": {"origin_choice": 2, "cell": {"a": 4.198, "b": 5.053, "c": 4.445}, "sites": [[{"Mo": 0.75, "Sn": 0.25}, "2a", 0.25, 0.25, 0.1573], ["Ni", "2b", 0.25, 0.75, 0.1701], ["Ni", "4e", 0.25, -0.0011, 0.6598]], "relaxed_in": "r²SCAN", "starting_structure": "one between the relaxed MoNi3 and Ni3Sn, both begun in the structure of MoNi3, which is a measured one from the Crystallography Open Database"}, "ground_state": {"method": "r²SCAN", "program": "dft", "energy_above_hull_meV_per_atom": 17}, "notes_on_the_results": {"notes": ["Among measured and predicted phases the hull is of MoNi3 (Pmmn), Ni3Sn2 (Pnma) and Ni, and lies 3 meV per atom below the end members in this structure, from which the mixing energy is taken.", "The mixing energy takes the end members on the cell's own k-points, and would be 13.8 meV per atom with them on their usual meshes. In our tests on small cells of metals, the k-points left errors of up to 4 meV per atom in the mixing energy.", "The structure is the supercell's average, in MoNi3's symmetry, and the atoms lie up to 0.09 Å from its sites. A learned potential took the relaxation's first steps, and DFT finished it.", "The formation energy is relative to bcc Mo, grey Sn and ferromagnetic fcc Ni."]}, "run_times": {"this_property": ["r²SCAN single point, 9 runs (8 atoms): from 6 s (336 k-points, light settings) to 19 s (336 k-points, spin-polarised, light settings) on 4 vCPUs (AMD EPYC), summing to 2.1 min.", "r²SCAN single point, 2 runs (16 atoms, 168 k-points, spin-polarised, light settings): 11 s each on 16 vCPUs (AMD EPYC).", "r²SCAN relaxation (8 atoms, 420 k-points, 5 steps): 8 s on 16 vCPUs (AMD EPYC).", "r²SCAN single point with band energies (8 atoms, 490 k-points, bands at 390 k-points): 9 s on 16 vCPUs (AMD EPYC).", "The learned potential PET-OMat, first guess at the structure, which DFT may not use (8 atoms): 10 s on 4 vCPUs (AMD EPYC).", "r²SCAN single point, 14 runs (8 atoms): from 8 s (336 k-points, light settings) to 35 s (336 k-points, spin-polarised, light settings) on 4 vCPUs (AMD EPYC), summing to 4.5 min.", "r²SCAN single point, 2 runs: 10 s (16 atoms, 168 k-points, spin-polarised, light settings) and 4.6 min (64 atoms, 5×5×5 k-mesh) on 16 vCPUs (AMD EPYC).", "r²SCAN relaxation, 2 runs: 4 s (8 atoms, 360 k-points, 5 steps) and 4.5 min (64 atoms, 4×4×4 k-mesh, 4 steps) on 16 vCPUs (AMD EPYC).", "r²SCAN relaxation, 2 runs (8 atoms): 5 s (150 k-points, 3 steps) and 15 s (200 k-points, 6 steps) on 4 vCPUs (AMD EPYC).", "r²SCAN single point with band energies (8 atoms, 480 k-points, bands at 360 k-points): 8 s on 16 vCPUs (AMD EPYC).", "The learned potential PET-MAD, relaxations of the shaken end members, with the choice of their supercell (64 atoms): 34 s on 4 vCPUs (AMD EPYC).", "icet and the learned potential PET-MAD, search for a special quasirandom structure, and its relaxation to start DFT from (64 atoms): 33 s on 4 vCPUs (AMD EPYC).", "Together these used 3.2 vCPU-hours.", "Its runs, timed or not, include those on its pure end members."]}}